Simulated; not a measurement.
{"material": "amorphous SiO₂/largely crystalline HfO₂ with an oxide layer of 50% Hg and 50% Sc", "family": "dipole layers between amorphous silica and largely crystalline hafnia", "design": {"dopant": "Sc", "codopant": "Hg", "share": 50}, "added_cations_1e14_per_cm2": {"Hg": 3.63, "Sc": 3.63}, "method": "Learned potentials made this structure. NEP89 quenched the two films, and PET-MAD relaxed them, and then, with every mass set to 25 u, melted the middle of the stack at 5000 K, held it at 3200 K for 4.5 ps, cooled it to 1400 K in 9 ps and then to 100 K, and relaxed it. r²SCAN at 500 eV (PAW, Γ point, dipole correction) then relaxed it for up to 12 steps, towards 0.12 eV/Å. Atoms tagged 0 stayed where the potentials put them, and those tagged 2 moved as one body. The undoped stacks' and crystalline oxides' values were calculated beforehand in the DFT code, with the same PAW files. A threshold shift is the vacuum step of a blank, which is the same stack with a layer of HfO₂, less this stack's.", "check_against_measurements": "This method missed its check: for six elements, differences between mean shifts were 0.32 V off, where 0.25 was allowed and predicting no change gives 0.44. That supports a large change's direction, and not its size. The other quantities are unchecked. No measured shift was compared for Hg. Measured with Sc alone, in other stacks: −0.05 V for a whole film of its oxide, with fixed charge taken out (Adachi et al., ECS Transactions 11(4), 157, 2007).", "limits": "There is no silicon channel, gate metal or fixed charge, and the layer was put at the interface by hand. The potentials have no explicit long-range electrostatics. PET-MAD's energies favour large dipoles more than r²SCAN's do, so it probably exaggerates differences between layers. The slab's free faces can set its gap. The melt's height is fixed by an assumed volume for each oxide, which the added thickness mostly repeats.", "note": "This is one small glass. Its step scatters from glass to glass by 0.6 to 1.2 V, depending on the layer, so only the mean of many is a prediction. A state's shares are as the DFT code divides it among the atoms, and another division would give other shares.", "zero_of_the_shifts": "The blank only adds HfO₂ to HfO₂, which should shift nothing, yet its vacuum step lies 0.26 ± 0.05 V from that of the stack with no layer, for an unknown cause. So the zero of these shifts is unsure by about that much, and those from the blank were mostly more negative than the measured ones.", "r2SCAN": {"vacuum_step_hafnia_less_silica_eV": -0.086, "slab_gap_eV": 2.1, "highest_filled_state_shares": {"O": 0.96, "Si": 0.0, "Hf": 0.04, "Sc": 0.0, "Hg": 0.0}, "lowest_empty_state_shares": {"O": 0.5, "Si": 0.03, "Hf": 0.02, "Sc": 0.01, "Hg": 0.44}, "threshold_shift_V": -1.209, "largest_force_left_eV_per_angstrom": 0.375, "dopants": {"Hg": {"effective_coordination_number": 2.22, "oxygen_bond_angstrom": 2.03, "share_of_its_oxygens_on_Si": 0.71, "share_of_its_oxygens_on_Hf": 0.57}, "Sc": {"effective_coordination_number": 4.5, "oxygen_bond_angstrom": 2.054, "share_of_its_oxygens_on_Si": 0.42, "share_of_its_oxygens_on_Hf": 0.68}}, "Si_O_Si_bridges": 40, "oxygens_on_one_Si": 16, "O_O_bonds": 0}, "structure_from_the_learned_potentials": {"cell_angstrom": [10.5, 10.5, 29.0], "elements": "O O Si O O O O Si O O O Si O O O Si O Si Si O O O O O O O Si O Si Si O O O Si O O Si O Si O Si O O O O Si O O Si O Si O O O O Si O O Si O O Si Si O O Si Si O Si Si O O O O Hf O O O O O O O O O Hf Hf O Hf Hf O O Hf O Hf O O O Hf O Hf Hf O O O O O O Hf Hf O O O Hf Hf O O Hf O Hf O O Hf O O O Hf O O O O Hf Hf O Hf O O O Hf O O O O Hf Hf O O O Sc Sc O Sc O O O Hg Hg Hg Sc O O O Hg", "tags": "100010011000011001001011001001101010111110011001111100111000010011110011221211122212221211122112112121212221221112121211222212211112221121112121111111111111111111", "positions_angstrom": [[7.785, 7.131, 10.422], [10.329, 9.98, 5.517], [3.38, 1.358, 6.22], [6.757, 5.049, 8.414], [0.979, 9.377, 9.799], [6.169, 8.656, 5.717], [4.841, 9.188, 7.899], [2.347, 9.698, 13.652], [8.194, 7.525, 15.206], [3.032, 5.545, 5.292], [8.821, 7.913, 5.593], [7.364, 7.682, 6.26], [7.902, 3.769, 6.445], [1.33, 4.951, 9.33], [7.212, 2.869, 15.627], [0.332, 0.782, 6.336], [10.494, 8.426, 7.626], [4.041, 2.127, 9.257], [10.331, 9.633, 8.715], [9.469, 2.91, 8.441], [4.069, 5.937, 9.41], [4.723, 3.605, 9.041], [6.334, 9.173, 9.951], [5.037, 0.897, 9.673], [10.488, 4.592, 6.737], [1.016, 7.548, 5.326], [2.507, 3.046, 11.722], [3.54, 8.05, 5.954], [9.413, 3.357, 6.881], [7.372, 6.021, 11.555], [6.181, 2.356, 13.256], [0.295, 0.471, 7.939], [3.587, 2.448, 12.757], [10.304, 8.426, 5.995], [6.944, 6.53, 13.056], [1.853, 0.997, 5.9], [2.179, 8.762, 10.662], [1.538, 5.805, 16.626], [7.336, 1.913, 14.342], [4.596, 1.595, 15.197], [6.773, 6.956, 14.617], [9.912, 2.078, 6.013], [6.963, 6.157, 5.957], [3.35, 9.573, 16.544], [2.81, 2.275, 10.3], [3.625, 4.202, 6.058], [1.872, 6.428, 7.458], [1.912, 9.332, 12.125], [7.636, 8.385, 9.398], [3.646, 9.214, 10.174], [5.425, 4.991, 9.453], [2.971, 1.597, 19.915], [3.558, 1.579, 7.827], [3.666, 2.724, 5.369], [0.122, 3.941, 14.866], [4.94, 9.783, 9.412], [1.327, 0.317, 14.201], [4.324, 0.111, 5.753], [2.386, 6.914, 5.974], [5.187, 4.408, 6.426], [7.48, 7.823, 7.86], [2.604, 5.68, 10.159], [4.714, 9.126, 6.298], [2.556, 3.998, 7.282], [2.244, 6.571, 19.315], [4.688, 2.615, 13.916], [9.234, 7.513, 16.48], [9.17, 8.645, 12.194], [6.7, 4.818, 6.803], [1.29, 4.928, 7.694], [2.81, 4.653, 11.406], [8.854, 9.478, 9.355], [6.44, 5.782, 23.644], [1.19, 8.536, 21.883], [8.364, 5.449, 19.219], [1.182, 5.808, 21.692], [2.207, 8.219, 14.4], [0.1, 7.933, 15.783], [1.223, 3.754, 18.063], [4.694, 8.538, 21.871], [4.692, 0.563, 21.686], [6.44, 0.532, 23.639], [9.241, 6.014, 17.171], [2.938, 5.783, 23.637], [9.943, 9.656, 22.18], [8.188, 1.819, 23.276], [2.934, 4.096, 20.02], [8.189, 7.068, 23.273], [1.1, 8.013, 19.778], [6.319, 1.85, 19.913], [6.934, 0.314, 14.742], [4.69, 1.821, 23.27], [4.689, 3.286, 21.881], [4.542, 2.778, 19.573], [8.802, 1.779, 13.681], [9.94, 8.221, 23.708], [6.39, 5.873, 15.798], [8.226, 2.558, 19.684], [6.438, 8.223, 23.695], [2.793, 5.196, 18.094], [4.69, 7.073, 23.265], [4.54, 3.977, 17.905], [6.438, 2.973, 23.704], [8.88, 8.756, 17.538], [1.186, 3.284, 21.88], [9.937, 5.779, 23.644], [8.196, 8.533, 21.883], [2.07, 7.776, 16.361], [9.935, 4.403, 22.173], [9.936, 2.971, 23.701], [7.082, 6.971, 18.708], [9.991, 1.632, 19.607], [8.357, 8.475, 19.492], [2.936, 4.404, 22.173], [9.994, 9.501, 20.038], [2.943, 8.222, 23.694], [2.862, 10.441, 18.385], [9.943, 0.53, 23.652], [1.237, 2.577, 19.705], [3.86, 6.803, 17.188], [2.937, 2.972, 23.7], [2.943, 9.655, 22.169], [8.195, 0.557, 21.695], [4.691, 5.808, 21.688], [9.791, 4.151, 20.131], [1.188, 1.819, 23.272], [2.944, 0.531, 23.637], [5.682, 8.108, 14.932], [8.062, 0.963, 18.206], [6.627, 9.448, 20.013], [4.956, 10.108, 15.337], [6.44, 4.404, 22.175], [8.186, 3.28, 21.88], [1.187, 7.07, 23.272], [1.373, 1.115, 18.106], [6.832, 4.323, 20.013], [8.187, 5.807, 21.691], [10.214, 4.059, 16.754], [9.689, 6.974, 19.73], [2.734, 9.335, 20.043], [1.185, 0.561, 21.691], [1.298, 8.88, 17.949], [6.446, 9.656, 22.17], [6.298, 0.247, 18.572], [6.097, 5.206, 10.906], [4.57, 1.138, 18.129], [2.102, 7.131, 10.65], [5.711, 7.385, 17.142], [5.706, 4.0, 16.159], [8.611, 4.97, 11.722], [0.175, 1.971, 14.295], [10.107, 1.967, 16.386], [1.034, 2.897, 12.366], [5.907, 9.382, 17.183], [8.114, 9.738, 13.419], [0.38, 5.087, 12.956], [9.046, 3.927, 10.073], [10.005, 0.5, 17.778], [4.596, 4.074, 14.596], [3.923, 10.004, 13.675], [8.488, 3.752, 18.023], [0.129, 7.668, 13.322]]}, "structure_after_r2SCAN": {"cell_angstrom": [10.5, 10.5, 29.0], "elements": "O O Si O O O O Si O O O Si O O O Si O Si Si O O O O O O O Si O Si Si O O O Si O O Si O Si O Si O O O O Si O O Si O Si O O O O Si O O Si O O Si Si O O Si Si O Si Si O O O O Hf O O O O O O O O O Hf Hf O Hf Hf O O Hf O Hf O O O Hf O Hf Hf O O O O O O Hf Hf O O O Hf Hf O O Hf O Hf O O Hf O O O Hf O O O O Hf Hf O Hf O O O Hf O O O O Hf Hf O O O Sc Sc O Sc O O O Hg Hg Hg Sc O O O Hg", "tags": "100010011000011001001011001001101010111110011001111100111000010011110011221211122212221211122112112121212221221112121211222212211112221121112121111111111111111111", "positions_angstrom": [[7.796, 7.214, 10.402], [10.329, 9.98, 5.517], [3.38, 1.358, 6.22], [6.757, 5.049, 8.414], [0.945, 9.348, 9.827], [6.169, 8.656, 5.717], [4.841, 9.188, 7.899], [2.691, 9.683, 13.604], [8.597, 7.602, 15.116], [3.032, 5.545, 5.292], [8.821, 7.913, 5.593], [7.364, 7.682, 6.26], [7.902, 3.769, 6.445], [1.338, 4.979, 9.334], [7.586, 2.746, 15.505], [0.332, 0.782, 6.336], [10.494, 8.426, 7.626], [4.055, 2.124, 9.255], [10.331, 9.633, 8.715], [9.469, 2.91, 8.441], [4.101, 5.95, 9.415], [4.723, 3.605, 9.041], [6.323, 9.192, 9.945], [5.097, 0.922, 9.636], [10.488, 4.592, 6.737], [1.016, 7.548, 5.326], [2.703, 3.08, 11.765], [3.54, 8.05, 5.954], [9.413, 3.357, 6.881], [7.408, 6.126, 11.524], [6.632, 2.442, 13.061], [0.295, 0.471, 7.939], [4.001, 2.623, 12.606], [10.304, 8.426, 5.995], [7.168, 6.508, 13.068], [1.853, 0.997, 5.9], [2.197, 8.787, 10.657], [2.011, 5.845, 16.422], [7.744, 1.89, 14.152], [5.012, 1.594, 14.932], [7.142, 6.997, 14.632], [9.912, 2.078, 6.013], [6.963, 6.157, 5.957], [3.79, 9.643, 16.39], [2.861, 2.282, 10.322], [3.625, 4.202, 6.058], [1.872, 6.428, 7.458], [2.046, 9.407, 12.118], [7.621, 8.444, 9.36], [3.622, 9.267, 10.102], [5.438, 4.983, 9.468], [3.559, 1.792, 19.785], [3.558, 1.579, 7.827], [3.666, 2.724, 5.369], [0.447, 4.156, 14.728], [4.942, 9.816, 9.392], [1.725, 0.28, 14.274], [4.324, 0.111, 5.753], [2.386, 6.914, 5.974], [5.187, 4.408, 6.426], [7.48, 7.823, 7.86], [2.626, 5.7, 10.171], [4.714, 9.126, 6.298], [2.556, 3.998, 7.282], [2.552, 6.809, 18.892], [5.14, 2.707, 13.747], [9.633, 7.674, 16.423], [9.508, 8.105, 12.241], [6.7, 4.818, 6.803], [1.29, 4.928, 7.694], [2.856, 4.69, 11.4], [8.836, 9.532, 9.332], [6.981, 6.102, 23.471], [1.731, 8.856, 21.711], [8.882, 5.655, 19.08], [1.723, 6.129, 21.519], [2.555, 8.165, 14.308], [0.522, 8.046, 15.745], [1.742, 3.885, 17.978], [5.235, 8.858, 21.699], [5.233, 0.883, 21.514], [6.981, 0.852, 23.467], [9.689, 6.185, 17.094], [3.478, 6.104, 23.465], [10.484, 9.976, 22.008], [8.729, 2.139, 23.104], [3.475, 4.343, 19.857], [8.73, 7.388, 23.101], [1.575, 8.248, 19.662], [6.871, 2.042, 19.701], [7.354, 0.268, 14.384], [5.231, 2.141, 23.098], [5.23, 3.607, 21.708], [5.106, 2.982, 19.468], [9.25, 1.894, 13.563], [10.481, 8.541, 23.536], [6.85, 5.936, 15.82], [8.773, 2.748, 19.584], [6.979, 8.544, 23.523], [3.287, 5.295, 17.923], [5.231, 7.393, 23.092], [5.054, 4.126, 17.761], [6.979, 3.293, 23.532], [9.279, 8.933, 17.426], [1.727, 3.604, 21.708], [10.478, 6.099, 23.471], [8.737, 8.853, 21.71], [2.502, 7.865, 16.386], [10.476, 4.723, 22.001], [10.477, 3.291, 23.528], [7.56, 7.199, 18.646], [10.55, 1.861, 19.535], [8.817, 8.676, 19.426], [3.477, 4.724, 22.001], [10.493, 9.77, 19.82], [3.484, 8.543, 23.522], [3.426, 10.64, 18.227], [10.484, 0.851, 23.48], [1.818, 2.743, 19.653], [4.334, 6.929, 17.051], [3.478, 3.292, 23.528], [3.484, 9.976, 21.997], [8.736, 0.877, 21.523], [5.232, 6.128, 21.515], [10.302, 4.418, 19.96], [1.729, 2.14, 23.1], [3.485, 0.852, 23.465], [6.073, 8.156, 14.865], [8.672, 1.148, 18.078], [7.122, 9.74, 19.827], [5.36, 10.139, 15.165], [6.981, 4.724, 22.002], [8.727, 3.6, 21.708], [1.728, 7.39, 23.1], [1.928, 1.303, 18.032], [7.343, 4.538, 19.844], [8.728, 6.127, 21.519], [10.722, 4.173, 16.73], [10.194, 7.221, 19.601], [3.282, 9.527, 19.858], [1.726, 0.881, 21.519], [1.696, 9.149, 17.819], [6.987, 9.976, 21.997], [6.868, 0.483, 18.328], [6.187, 5.231, 10.901], [5.109, 1.352, 17.928], [2.139, 7.153, 10.68], [6.164, 7.554, 17.149], [6.206, 4.03, 16.081], [8.747, 5.131, 11.576], [0.634, 1.96, 14.297], [10.714, 2.168, 16.293], [1.327, 2.808, 12.501], [6.352, 9.547, 17.023], [8.573, 9.57, 13.242], [-0.654, 4.672, 13.221], [9.076, 4.022, 9.954], [10.61, 0.553, 17.875], [5.121, 4.13, 14.495], [4.267, 9.925, 13.52], [9.01, 3.917, 17.875], [0.593, 7.694, 13.423]]}, "run_times": ["melt and quench of 2 cells with the learned potential PET-MAD, 64 runs (162 atoms): 2,800 to 8,957 s each on 4 vCPUs (AMD EPYC, Intel Xeon).", "r²SCAN relaxation, 122 runs (162 atoms): 133 to 1,452 s each on 16 vCPUs (AMD EPYC, Intel Xeon).", "HSE06 single point, 2 runs (162 atoms): 422 to 810 s each on 16 vCPUs (AMD EPYC, Intel Xeon)."]}